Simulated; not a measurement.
{"formula": "Sc4S3", "space_group": "Cmmm", "property": "shifts of the vibrations at Γ with pressure", "method": {"name": "harmonic modes at Γ, from force constants by perturbation theory in r²SCAN, in cells with 2% less and more volume, with the shape and atoms relaxed", "program": "The DFT code, with our own scripts for the modes and their slopes", "known_error": "In our only test on a metal, Sb, the slope was nearly twice the measured one, while in 14 insulators without moments, half of 62 measured slopes, all under 10 cm⁻¹ per GPa, were met within 0.4."}, "notes": ["A Grüneisen parameter is −d ln ν/d ln V, and a slope is that times the frequency over the bulk modulus, both at zero pressure and 0 K.", "In our tests, two codes' Grüneisen parameters differed by up to 0.15 for lines above 170 cm⁻¹, and mostly by up to 0.4 for those from 90 to 150, and none under 90 was compared. For a line near 90 cm⁻¹ that pressure softens fast, they were −5.9 and −4.4.", "In our tests on 20 non-magnetic metals in r²SCAN, 1.5 times the k-points along each axis changed the highest line's Grüneisen parameter by 3% or less in 18, and by 10 and 14% in the other two.", "The k-points can move a metal's low modes far: in our tests a denser mesh raised one by half in one metal, and made a large imaginary one real in another."], "caution": "Some of these results are doubtful; see the notes after them.", "structure": {"cell": {"a": 7.232, "b": 10.189, "c": 3.638}, "sites": [["Sc", "4g", 0.2498, 0, 0], ["Sc", "4j", 0, 0.2501, 0.5], ["S", "2c", 0.5, 0, 0.5], ["S", "4e", 0.25, 0.25, 0]], "relaxed_in": "r²SCAN", "starting_structure": "a calculated one from the Alexandria database"}, "values": {"highest_mode_slope_cm-1_per_GPa": 6.9, "highest_mode_gruneisen_parameter": 1.69, "least_gruneisen_parameter_of_modes_from_50_cm-1": 0.6, "modes": [{"frequency_cm-1": 125, "symmetry": "B2u", "allowed_in": "infrared", "gruneisen_parameter": 0.9, "slope_cm-1_per_GPa": 1.2, "kinetic_energy_and_motion": "Sc 73%, S 27%"}, {"frequency_cm-1": 142, "symmetry": "B3u", "allowed_in": "infrared", "gruneisen_parameter": 0.6, "slope_cm-1_per_GPa": 1.0, "kinetic_energy_and_motion": "Sc 69%, S 31%"}, {"frequency_cm-1": 146, "symmetry": "B1u", "allowed_in": "infrared", "gruneisen_parameter": 0.6, "slope_cm-1_per_GPa": 0.9, "kinetic_energy_and_motion": "Sc 73%, S 27%"}, {"frequency_cm-1": 161, "symmetry": "Ag", "allowed_in": "Raman", "gruneisen_parameter": 0.9, "slope_cm-1_per_GPa": 1.6, "kinetic_energy_and_motion": "Sc 100%"}, {"frequency_cm-1": 170, "symmetry": "B2g", "allowed_in": "Raman", "gruneisen_parameter": 0.68, "slope_cm-1_per_GPa": 1.3, "kinetic_energy_and_motion": "Sc 100%"}, {"frequency_cm-1": 194, "symmetry": "Ag", "allowed_in": "Raman", "gruneisen_parameter": 1.83, "slope_cm-1_per_GPa": 3.8, "kinetic_energy_and_motion": "Sc 100%"}, {"frequency_cm-1": 201, "symmetry": "B1g", "allowed_in": "Raman", "gruneisen_parameter": 2.54, "slope_cm-1_per_GPa": 5.5, "kinetic_energy_and_motion": "Sc 100%"}, {"frequency_cm-1": 217, "symmetry": "B3g", "allowed_in": "Raman", "gruneisen_parameter": 2.13, "slope_cm-1_per_GPa": 5.0, "kinetic_energy_and_motion": "Sc 100%"}, {"frequency_cm-1": 230, "symmetry": "B1g", "allowed_in": "Raman", "gruneisen_parameter": 1.95, "slope_cm-1_per_GPa": 4.8, "kinetic_energy_and_motion": "Sc 100%"}, {"frequency_cm-1": 298, "symmetry": "Au", "allowed_in": "neither Raman nor infrared", "gruneisen_parameter": 1.66, "slope_cm-1_per_GPa": 5.4, "kinetic_energy_and_motion": "S 100%"}, {"frequency_cm-1": 300, "symmetry": "B3u", "allowed_in": "infrared", "gruneisen_parameter": 1.52, "slope_cm-1_per_GPa": 4.9, "kinetic_energy_and_motion": "S 84%, Sc 16%; stretches Sc–S"}, {"frequency_cm-1": 323, "symmetry": "B2u", "allowed_in": "infrared", "gruneisen_parameter": 1.61, "slope_cm-1_per_GPa": 5.6, "kinetic_energy_and_motion": "S 91%; stretches Sc–S"}, {"frequency_cm-1": 334, "symmetry": "B3u", "allowed_in": "infrared", "gruneisen_parameter": 1.22, "slope_cm-1_per_GPa": 4.4, "kinetic_energy_and_motion": "S 83%, Sc 17%; stretches Sc–S"}, {"frequency_cm-1": 339, "symmetry": "B1u", "allowed_in": "infrared", "gruneisen_parameter": 1.0, "slope_cm-1_per_GPa": 3.7, "kinetic_energy_and_motion": "S 77%, Sc 23%; stretches Sc–S"}, {"frequency_cm-1": 354, "symmetry": "B2u", "allowed_in": "infrared", "gruneisen_parameter": 1.11, "slope_cm-1_per_GPa": 4.2, "kinetic_energy_and_motion": "S 80%, Sc 20%; stretches Sc–S"}, {"frequency_cm-1": 358, "symmetry": "B1u", "allowed_in": "infrared", "gruneisen_parameter": 1.91, "slope_cm-1_per_GPa": 7.4, "kinetic_energy_and_motion": "S 61%, Sc 39%; stretches Sc–S"}, {"frequency_cm-1": 360, "symmetry": "B3u", "allowed_in": "infrared", "gruneisen_parameter": 1.76, "slope_cm-1_per_GPa": 6.9, "kinetic_energy_and_motion": "S 68%, Sc 32%; stretches Sc–S"}, {"frequency_cm-1": 379, "symmetry": "B2u", "allowed_in": "infrared", "gruneisen_parameter": 1.69, "slope_cm-1_per_GPa": 6.9, "kinetic_energy_and_motion": "S 66%, Sc 34%; stretches Sc–S"}], "bulk_modulus_GPa": 92, "percent_change_of_axes_for_1_percent_of_volume": {"a": 0.36, "b": 0.31, "c": 0.33}}, "ground_state": {"method": "r²SCAN", "program": "dft", "energy_above_hull_meV_per_atom": 10, "magnetic_order": "none"}, "notes_on_the_results": {"notes": ["If it's really a metal, free electrons largely hide the infrared lines.", "A separate calculation of its harmonic spectrum, by frozen waves, found no imaginary mode at its own wavevectors."]}, "run_times": {"this_property": ["r²SCAN relaxation in a fixed cell, 8 runs (7 atoms, 672 k-points): from 7 s to 19 s (both of those: 3 steps) on 16 vCPUs, summing to 1.7 min.", "r²SCAN DFPT Γ-point phonons with their ground state, 3 runs (7 atoms, 672 k-points): 8.0 to 11 min each on 16 vCPUs (Intel Xeon), summing to 28 min.", "Together these used 7.9 vCPU-hours."]}}